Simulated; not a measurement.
{"formula": "CoPd", "space_group": "Cmmm", "property": "electric field gradients and quadrupole couplings", "method": {"name": "r²SCAN", "program": "our DFT code", "known_error": "In our tests on 74 crystals, none a known magnet or with a U, 83 quadrupole couplings lay typically 10% from the measured ones, but small ones can be far off, and in four salts with nearly degenerate d orbitals Fe's Mössbauer splittings were mostly 1.6 to 3 times too large."}, "notes": ["The gradients are for atoms at rest. Vzz is the tensor's principal value of largest size. A coupling is the size of eQVzz/h, for the isotope's tabulated quadrupole moment Q (Stone, IAEA, INDC(NDS)-0833, 2021).", "The gradient at Pd is what is left of large parts that cancel. In our repeats of gradients over 0.3 × 10²¹ V/m² that passed our other checks, our DFT code's and VASP's sizes differed by over a quarter at 3 of 36 sites of Pd and 12 of 55 of Pt.", "The gradients are those of the magnetic state, whose order, uneven filling of the orbitals or slight distortion can give a site a gradient or an asymmetry that the structure's symmetry forbids. Where it makes a site's atoms differ, the largest is given. An NQR line leaves out the hyperfine field of that order, which would split it.", "The remaining notes are on the crystal's structure and ground state.", "r²SCAN puts the magnetic metals Cr, Fe and Co too low in energy beside many of their compounds, so one that has been made can seem unstable, most of all where that element is among its competing phases.", "r²SCAN can give a metal moments that are too large, or that the real one lacks, and can choose the wrong order."], "caution": "Some of these results are doubtful; see the notes after them.", "values": {"sites": {"Co": {"Vzz_1e21_V_per_m2": 2.31, "asymmetry": 0.26, "Vzz_axis": "along a (towards a neighbouring Co)", "isotope": "59Co", "quadrupole_coupling_size_MHz": 23.5, "highest_NQR_line_MHz": 5.0}, "Pd": {"Vzz_1e21_V_per_m2": 1.79, "asymmetry": 0.99, "isotope": "105Pd", "quadrupole_coupling_size_MHz": 28.6, "highest_NQR_line_MHz": 7.57}}}, "structure": {"cell": {"a": 5.716, "b": 6.863, "c": 2.693}, "sites": [["Co", "4g", 0.1984, 0, 0], ["Pd", "4j", 0, 0.2922, 0.5]], "relaxed_in": "r²SCAN", "starting_structure": "a calculated one from the Alexandria database"}, "ground_state": {"method": "r²SCAN", "program": "our DFT code", "energy_above_hull_meV_per_atom": 75, "magnetic_order": "ferromagnetic"}, "notes_on_the_results": {"notes": ["By Löwdin's projections, Co's d orbitals hold 7.63 electrons, and dxy + dx²−y² − (dxz + dyz)/2 − dz² is +0.08, with z along the axis of Vzz. These counts move charge from anions to cations, so they compare only between sites with like neighbours, and to about 0.03 electron. A positive imbalance makes Vzz more positive, but uneven p orbitals, which aren't counted, often outweigh it.", "At Pd, a coarser mesh of k-points may change the gradient by up to a quarter, or by 0.04 × 10²¹ V/m² where it is small.", "Where the asymmetry is near 1, Vzz's sign and axis say little."]}, "run_times": {"this_property": ["Our DFT code, r²SCAN single point with electric field gradients, 2 runs (4 atoms, spin-polarised): 65 s (7,452 k-points) and 2.2 min (19,200 k-points) on 16 vCPUs (AMD EPYC).", "Our DFT code, r²SCAN single point (4 atoms, 4,032 k-points, spin-polarised): 60 s on 16 vCPUs (AMD EPYC).", "Together these used 69 vCPU-minutes."]}}